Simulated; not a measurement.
{"material": "amorphous Si₆₉Al₃₁ oxynitride with 37% N", "family": "silicate glasses and oxynitrides", "design": {"base": "Si", "second": "Al", "second_percent": 31, "third": null, "third_percent": 0, "fourth": null, "fourth_percent": 0, "nitrogen": 37}, "nominal_atomic_percent": {"Al": 12.12, "N": 22.53, "O": 38.36, "Si": 26.99}, "method": "One cell of this glass, which learned potentials quenched from the melt and DFT then relaxed. One cell's values scatter about the glass's. Springs kept the hot anions from pairing. So fast a quench leaves more disorder than a real glass has, and the composition may really crystallise or unmix. VASP then calculated the cells in r²SCAN+rVV10 at one k-point, without spin. A cell counts as relaxed if no force is over 0.15 eV/Å. A learned potential proposes how the ions follow a strain or a field, and directions in which it slides are pinned. That can leave one cell's modulus a fifth too high. The moduli are Voigt's averages, an upper bound. Neighbours are counted within 1.32 times the cation's usual distance to its three nearest anions, and their means are over the cations. The mean bond length averages each kind of bond's median. The formation energy is from the elements' crystals and molecules, whose runs had their own cutoff and k-meshes, with no correction. The electrons' responses are plain r²SCAN's. The spectrum is of independent electrons on a finer mesh, with the empty bands raised by HSE06's shift. Tauc's line is fitted where α is 30,000 to 200,000 per cm, and no gap is given where it ends well below the cells' lowest transitions. The index is at 633 nm, from ε∞ in a finite field, with that spectrum's dispersion.", "check_against_measurements": {"summary": "Against measurements on dense films and bulk glasses of oxides and oxynitrides, this method's mean error, and its root-mean-square error in a change, were: density 1% low and 5% (45 cases); Young's modulus 18% low and 21% (29 cases); index 1% high and 3% (34 cases); dielectric constant κ 3% low and 37% (76 cases); Tauc gap 13% low and 23% (31 cases, and 1 with no value). Over amorphous materials of all sorts, they were 1% high and 2% for 50 bond lengths, and 1% high and 13% for 53 coordination numbers. No formation energy or thermal conductivity was compared.", "properties": {"density": {"bar": "met", "least_change_taken_as_resolved": "12%"}, "Young's modulus": {"bar": "missed, with an error in a change of 21% (23% among films), against a bar of 11% and 64% for predicting no change", "least_change_taken_as_resolved": "26%"}, "refractive index": {"bar": "missed, with an error in a change of 4.1% among films, against a bar of 3.5% and 19% for predicting no change", "least_change_taken_as_resolved": "7%"}, "dielectric constant κ": {"bar": "missed, with an error in a change of 37% (45% among films), against a bar of 15% and 90% for predicting no change", "least_change_taken_as_resolved": "45%"}, "Tauc gap": {"bar": "missed, with an error in a change of 23%, against a bar of 9% and 39% for predicting no change", "least_change_taken_as_resolved": "26%"}, "mean bond length": {"bar": "missed, with an error in a change of 2.7% among films, against a bar of 2% and 22% for predicting no change", "least_change_taken_as_resolved": "4%"}, "mean coordination number": {"bar": "missed, with an error in a change of 13% (15% among films), against a bar of 10% and 69% for predicting no change", "least_change_taken_as_resolved": "17%"}}}, "atoms_in_the_cell": {"Al": 12, "N": 22, "O": 39, "Si": 27}, "density_g_per_cm3": 2.896, "youngs_modulus_gpa": 170.393, "mean_coordination": 4.179, "mean_bond_length_angstrom": 1.725, "formation_energy_ev_per_atom": -2.279, "static_dielectric_constant": 7.84, "refractive_index": 1.752, "tauc_gap_ev": 5.616, "bulk_modulus_gpa": 120.132, "shear_modulus_gpa": 67.423, "electronic_dielectric_constant": 3.012, "hse06_gap_between_levels_at_gamma_ev": 4.611, "failures": [], "structure_from_the_learned_potential": {"cubic_cell_side_angstrom": 10.509, "positions_angstrom": {"Al": [[7.642, 9.011, 6.288], [6.318, 10.256, 3.406], [8.567, 3.776, 5.108], [7.438, 7.856, 1.651], [0.529, 3.895, 0.038], [1.684, 5.998, 1.41], [10.317, 8.637, 10.303], [7.586, 4.859, 2.559], [3.195, 4.084, 9.808], [1.349, 2.968, 4.916], [5.096, 8.786, 0.878], [8.751, 3.335, 8.258]], "N": [[3.482, 3.036, 0.986], [7.58, 6.009, 8.992], [3.476, 9.104, 1.666], [5.879, 4.496, 1.85], [1.991, 6.278, 4.557], [7.917, 7.181, 6.092], [0.582, 2.33, 1.548], [10.097, 0.34, 3.498], [5.904, 5.262, 7.388], [7.182, 0.44, 9.424], [10.083, 1.899, 7.944], [4.967, 1.096, 8.836], [8.808, 0.898, 0.938], [1.954, 9.129, 4.017], [6.972, 3.304, 9.147], [5.781, 7.179, 1.237], [8.572, 4.462, 6.811], [0.651, 9.869, 1.029], [1.94, 5.466, 10.18], [8.545, 3.351, 2.098], [10.166, 6.845, 9.923], [9.614, 9.837, 9.086]], "O": [[4.816, 3.174, 5.88], [2.516, 7.879, 6.58], [2.304, 0.793, 2.509], [1.01, 7.3, 2.281], [8.238, 6.013, 1.176], [2.381, 1.476, 7.812], [4.853, 5.173, 10.085], [4.197, 7.588, 3.843], [3.997, 3.647, 8.339], [3.412, 5.843, 2.036], [3.415, 5.387, 6.538], [9.122, 10.24, 6.336], [6.191, 2.03, 0.914], [6.432, 9.51, 1.84], [3.407, 9.742, 8.067], [2.742, 0.492, 10.302], [7.268, 1.214, 3.147], [1.566, 1.24, 5.073], [9.5, 4.282, 9.767], [2.303, 3.31, 3.465], [6.905, 3.905, 4.3], [1.348, 3.507, 6.549], [10.156, 7.641, 4.611], [5.291, 9.004, 9.705], [6.349, 9.474, 7.295], [1.067, 6.04, 7.519], [4.677, 10.11, 3.955], [8.589, 2.008, 5.308], [0.404, 4.748, 1.701], [8.54, 8.772, 0.519], [0.91, 9.901, 7.236], [4.573, 5.032, 4.207], [10.323, 3.499, 4.136], [1.543, 3.196, 9.309], [8.692, 5.414, 3.982], [1.637, 8.099, 9.087], [4.888, 2.505, 3.271], [7.52, 9.926, 4.711], [7.853, 7.688, 3.329]], "Si": [[8.786, 0.544, 4.766], [2.088, 8.925, 7.707], [3.353, 0.685, 8.793], [2.291, 2.459, 2.108], [3.616, 9.045, 3.401], [6.244, 4.892, 9.028], [10.05, 0.173, 7.71], [4.543, 4.34, 7.003], [3.538, 6.127, 3.744], [5.044, 5.767, 1.165], [2.164, 6.32, 6.314], [8.643, 6.968, 4.522], [6.278, 1.858, 9.602], [2.315, 10.158, 1.105], [10.28, 0.646, 1.735], [7.59, 5.822, 7.162], [10.163, 3.504, 2.511], [5.879, 10.073, 8.691], [1.073, 7.612, 3.858], [1.085, 6.5, 9.093], [5.036, 3.048, 1.74], [5.333, 3.606, 4.413], [8.821, 5.844, 10.139], [7.743, 1.904, 1.786], [1.174, 2.539, 7.827], [1.261, 0.155, 3.977], [8.445, 10.256, 10.228]]}}, "structure_relaxed_by_dft": {"cubic_cell_side_angstrom": 10.492, "positions_angstrom": {"Al": [[7.635, 9.014, 6.288], [6.293, 10.226, 3.405], [8.563, 3.783, 5.105], [7.435, 7.842, 1.642], [0.522, 3.883, 0.045], [1.68, 6.006, 1.397], [10.327, 8.626, 10.252], [7.574, 4.854, 2.568], [3.197, 4.071, 9.797], [1.353, 2.971, 4.915], [5.089, 8.771, 0.88], [8.73, 3.324, 8.241]], "N": [[3.491, 3.025, 0.985], [7.566, 6.003, 8.984], [3.473, 9.092, 1.673], [5.874, 4.483, 1.847], [1.979, 6.255, 4.551], [7.902, 7.179, 6.089], [0.588, 2.336, 1.534], [10.072, 0.344, 3.471], [5.895, 5.25, 7.382], [7.161, 0.423, 9.41], [10.053, 1.894, 7.943], [4.955, 1.094, 8.823], [8.81, 0.902, 0.907], [1.942, 9.116, 4.022], [6.961, 3.297, 9.154], [5.777, 7.169, 1.246], [8.568, 4.468, 6.805], [0.659, 9.849, 0.996], [1.956, 5.464, 10.157], [8.538, 3.344, 2.096], [10.155, 6.827, 9.918], [9.583, 9.797, 9.039]], "O": [[4.81, 3.15, 5.88], [2.508, 7.855, 6.57], [2.287, 0.788, 2.503], [1.011, 7.296, 2.28], [8.227, 6.002, 1.186], [2.364, 1.48, 7.786], [4.848, 5.167, 10.073], [4.185, 7.574, 3.847], [4.006, 3.624, 8.341], [3.41, 5.836, 2.032], [3.405, 5.365, 6.536], [9.074, 10.236, 6.312], [6.199, 2.002, 0.944], [6.417, 9.517, 1.827], [3.396, 9.732, 8.047], [2.745, 0.505, 10.283], [7.361, 1.161, 3.174], [1.558, 1.246, 5.068], [9.48, 4.275, 9.755], [2.313, 3.305, 3.466], [6.899, 3.9, 4.296], [1.339, 3.515, 6.545], [10.136, 7.634, 4.614], [5.267, 8.976, 9.688], [6.318, 9.458, 7.272], [1.053, 6.029, 7.508], [4.658, 10.109, 3.958], [8.574, 2.022, 5.305], [0.418, 4.749, 1.696], [8.533, 8.751, 0.515], [0.899, 9.891, 7.189], [4.562, 5.012, 4.202], [10.314, 3.504, 4.133], [1.538, 3.194, 9.301], [8.679, 5.41, 3.983], [1.603, 8.107, 9.066], [4.915, 2.472, 3.272], [7.475, 9.893, 4.706], [7.841, 7.683, 3.321]], "Si": [[8.699, 0.583, 4.665], [2.075, 8.922, 7.675], [3.341, 0.698, 8.767], [2.296, 2.455, 2.107], [3.601, 9.034, 3.408], [6.232, 4.883, 9.023], [10.009, 0.171, 7.668], [4.539, 4.322, 6.999], [3.526, 6.111, 3.746], [5.042, 5.76, 1.169], [2.154, 6.296, 6.301], [8.623, 6.965, 4.523], [6.273, 1.845, 9.583], [2.317, 10.14, 1.096], [10.278, 0.638, 1.709], [7.575, 5.819, 7.155], [10.155, 3.507, 2.51], [5.853, 10.047, 8.673], [1.068, 7.603, 3.859], [1.086, 6.487, 9.08], [5.037, 3.037, 1.744], [5.329, 3.59, 4.417], [8.807, 5.838, 10.131], [7.76, 1.888, 1.783], [1.155, 2.538, 7.818], [1.239, 0.153, 3.987], [8.434, 10.224, 10.194]]}}, "run_times": ["melt and quench on the learned potential PET-MAD-S 1.6 (with VASP's single points, to correct its pressure), 6 runs (97 to 102 atoms): 4,908 to 5,677 s each on 4 vCPUs (AMD EPYC).", "r²SCAN+rVV10 relaxation in VASP, 6 runs (97 to 102 atoms): 203 to 278 s each on 16 vCPUs (AMD EPYC, Intel Xeon).", "r²SCAN response to a field in VASP, 4 runs (97 to 100 atoms): 440 to 627 s each on 16 vCPUs (AMD EPYC, Intel Xeon).", "r²SCAN+rVV10 force constants in VASP, 4 runs (97 to 100 atoms): 380 to 555 s each on 16 vCPUs (AMD EPYC, Intel Xeon).", "r²SCAN+rVV10 elastic constants in VASP, 6 runs (97 to 102 atoms): 629 to 1,012 s each on 16 vCPUs (AMD EPYC, Intel Xeon).", "HSE06 levels in VASP, 4 runs (97 to 100 atoms): 100 to 115 s each on 16 vCPUs (AMD EPYC).", "r²SCAN optical spectrum in VASP, 4 runs (97 to 100 atoms): 322 to 651 s each on 16 vCPUs (AMD EPYC, Intel Xeon)."]}